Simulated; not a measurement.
{"formula": "Sb2Te3", "space_group": "R-3m", "property": "relaxed structure and ground state", "method": {"name": "RPBE", "program": "dft", "in_general": "The crystal is relaxed with density functional theory in a plane-wave PAW code, using RPBE, a GGA functional, with spin. DFT starts from a learned potential's guess (PET-MAD or PET-OMat) where that lies near the starting structure, and from the starting structure too where the guess goes far. A few collinear magnetic orders are tried wherever a moment survives, and the relaxation keeps the starting symmetry unless such an order lowers it. All this is at 0 K, for perfectly ordered crystals, without zero-point energy, spin–orbit coupling, a Hubbard U or long-range dispersion forces.", "caveats": ["Spin–orbit coupling, which is left out, may narrow this gap. In our tests on 257 tellurides, pooled over methods from PBE and r²SCAN to hybrids and G₀W₀, it took 0.2 eV off the gap in the median, and up to 0.6."]}, "caution": "Some of these results are doubtful; see the notes after them.", "values": {"volume_Å3_per_atom": 42.98, "density_g_per_cm3": 4.84, "formation_energy_eV_per_atom": -0.135, "band_gap_eV": 0.62, "least_direct_gap_eV": 0.88, "magnetic_order": "none"}, "structure": {"cell": {"a": 4.369, "c": 39.005}, "sites": [["Sb", "6c", 0, 0, 0.385], ["Te", "3a", 0, 0, 0], ["Te", "6c", 0, 0, 0.2381]], "relaxed_in": "RPBE", "starting_structure": "a measured one from the Crystallography Open Database", "before_relaxation": {"space_group": "R-3m", "cell": {"a": 4.264, "c": 30.458}, "sites": [["Sb", "6c", 0, 0, 0.3988], ["Te", "3a", 0, 0, 0], ["Te", "6c", 0, 0, 0.2128]]}}, "measured": ["Measured at 302 K: a = 4.264 Å and c = 30.458 Å (Anderson and Krause, Acta Crystallographica B, 1974; COD 9007590). The relaxed volume is 34.5% larger. In the measured cell, the relaxed fractional coordinates put every atom within 0.78 Å of its measured place."], "notes_on_the_results": {"notes": ["Relaxed Sb₂Te₃: space group R-3m, 5 atoms in the primitive cell, 42.98 Å³ per atom, 4.84 g/cm³", "Neighbours: Sb has 6 Te (3 at 3.04 and 3 at 3.23 Å) [SbTe₆ octahedron, angles 85 to 92°]. Te1 has 6 Sb at 3.23 Å. Te2 has 3 Sb at 3.04 Å.", "The strongest bonds, judged by their lengths, form layers, and the shortest contact between those is Te–Te at 6.12 Å.", "DFT ends in this structure both from the starting structure and from a learned potential's guess.", "Formation energy: −0.135 eV per atom, from rhombohedral Sb (space group R-3m) and trigonal Te (space group P3_121).", "Magnetism: no moments survive from a start with parallel spins.", "Band gap (RPBE): 0.62 eV, indirect, from a point near k = (0.06, 0.17, 1.27) to Γ. The least direct gap is 0.88 eV, at a point near k = (0, 0.09, 0.79). Spin–orbit coupling, which is left out, may narrow this gap. In our tests on 257 tellurides, pooled over methods from PBE and r²SCAN to hybrids and G₀W₀, it took 0.2 eV off the gap in the median, and up to 0.6. Here k is in the reciprocal axes of the conventional cell."], "on_the_method": {"caveats": ["Its layers, chains or molecules are all but unbound in this functional, so its volume probably depends on where the relaxation stopped."]}}, "run_times": {"this_calculation": ["RPBE single point, 2 runs (5 atoms, 64 k-points, spin-polarised): 9 to 13 s each on 4 vCPUs (Intel Xeon).", "RPBE relaxation, 8 runs (5 atoms): from 11 s (100 k-points, 2 steps) to 90 s (121 k-points, 16 steps) on 4 vCPUs (Intel Xeon), summing to 5.5 min.", "RPBE single point with band energies, 5 runs (5 atoms, 98 k-points): from 8 s (bands at 11 k-points) to 17 s (bands at 89 k-points) on 4 vCPUs (Intel Xeon), summing to 58 s.", "Together these used 27 vCPU-minutes."]}}